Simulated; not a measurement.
{"formula": "Na2Ag3Cd", "space_group": "R-3m", "property": "optical response and colour of a metal", "method": {"name": "r²SCAN", "program": "dft", "known_error": "In our tests on 21 metals, its reflectance near 633 nm missed the measured one by 4 percentage points in the median, but by 19 to 28 in copper, TiN and AuAl₂, and in an earlier test by 38 in VN."}, "notes": ["The spectrum is that of independent particles, without local fields or spin–orbit coupling. The free electrons' damping isn't calculated, but taken as 0.1 eV. The transitions between bands are smeared by 0.1 eV, and their lifetimes, which would smooth peaks and dips, are left out.", "A reflectance is a flat surface's at normal incidence, and the colour is that of its mirror reflection in daylight. They and ε are means over polarisations. The film is free-standing and has that mean ε, and the sunlight is AM1.5G. The sphere is far smaller than the wavelength, and a value for a range is a mean over photon energy.", "r²SCAN puts the filled d bands of Ag too high, so any transitions from them begin too low, in a true metal by some tenths of an eV.", "The lowest plasmon is taken as the first energy at which ε₁ rises through zero with an ε₂ under 2, or under 5 if that zero is sharp. The strongest peak of energy loss can lie far higher."], "values": {"unscreened_plasma_energy_of_free_electrons_eV": 4.7, "polarisation_of_plasmon_and_onset": "none, as they are those of the mean ε", "lowest_plasmon_eV": 7.51, "interband_onset_eV": null, "reflectance_percent": {"450 nm": 82, "550 nm": 86, "633 nm": 86, "650 nm": 86}, "permittivity_at_633_nm": {"ε1": -18, "ε2": 6.8}, "interband_ε2": {"0.5 eV": 112, "0.75 eV": 109, "1 eV": 47, "1.25 eV": 33, "1.5 eV": 17, "2 eV": 6.1, "3 eV": 2.5, "5 eV": 2.2}, "plasmonic_quality_−ε1/ε2_at_633_nm": 2.7, "colour_CIELAB": {"L*": 94, "a*": -2, "b*": 3, "C*": 4}, "sunlight_absorbed_by_an_opaque_piece_percent": 17, "daylight_through_a_10_nm_film_percent": 44, "width_of_hyperbolic_range_eV": 0.0, "absorption_of_a_small_sphere_in_water_um2_per_um3": {"400 to 700 nm": 28, "700 to 1350 nm": 2.1}, "mean_interband_ε2_from_800_to_2500_nm": 65}, "structure": {"cell": {"a": 5.681, "c": 13.826}, "sites": [["Na", "6c", 0, 0, 0.3772], ["Ag", "9d", 0.5, 0, 0.5], ["Cd", "3a", 0, 0, 0]], "relaxed_in": "r²SCAN", "starting_structure": "a calculated one from the Alexandria database"}, "ground_state": {"method": "r²SCAN", "program": "dft", "energy_above_hull_meV_per_atom": 0, "magnetic_order": "none"}, "notes_on_the_results": {"notes": ["The mean ε₁ first rises through zero at 0.41 eV, but with an ε₂ of 96 that is too damped to count as a plasmon. The lowest zero that is sharp, or has little loss, is the plasmon at 7.51 eV. By axis, the lowest plasmons are: 7.11 eV (a zero at 0.44 eV is too damped) across c and 7.79 eV (a zero at 0.36 eV is too damped) along c.", "Up to 8 eV, the mean ε₂ of the transitions between bands has local peaks of 152 at 0.6 eV and 2.4 at 4.6 eV. It is already over 1 at 0.3 eV, the lowest energy that is looked at, so no onset is given. A clear window, in which it stays under 1 just above the plasmon, is looked for only where the plasmon lies under 5 eV.", "At 633 nm, depending on the polarisation, it reflects 85% across c and 88% along c, a contrast of 3 points.", "Between 0.5 and 5 eV, a small sphere of it in water absorbs with its most prominent peak at 3.57 eV, where its cross-section for each volume is 184 μm² per μm³ and ε is −3.2 + 1.4i. The sphere's plasmon needs ε₁ near −3.5 and a small ε₂.", "From 7.10 eV to 7.79 eV, ε₁ is negative for one polarisation and positive for another, and that is the widest of several such stretches. But to count as hyperbolic it has to be larger in size than ε₂ in both, and no such range is 0.05 eV wide. Within that stretch it comes nearest at 7.59 eV, where ε is 0.12 + 1.1i across c and −0.13 + 1.1i along c.", "The remaining notes are on the crystal's structure and ground state.", "The crystal's relaxation began in space group C2/m with 6 atoms in the primitive cell, and ended within 0.03 Å of the higher symmetry of space group R-3m."]}, "run_times": {"this_property": ["r²SCAN single point with independent-particle optics (6 atoms, 8×8×8 k-mesh, 87 bands, k·p interpolation between the k-points): 2.0 min on 4 vCPUs (Intel Xeon)."]}}